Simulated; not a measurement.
{"formula": "Tl6SI2Cl2", "space_group": "C2/m", "property": "relaxed structure and formation energy", "method": {"name": "r²SCAN+rVV10", "program": "our DFT code"}, "notes": ["The values with spin–orbit coupling rest on a further run, with no atom moved. All the others leave it out. In our tests on six compounds, our DFT code and VASP differed by 0.01 eV per atom on average in the coupling's effect on the formation energy.", "The hull is built from a list of measured and predicted phases of these elements, in the same method. Most of those were relaxed by a learned potential and then loosely by DFT, which in a few left the potential's cell as it was.", "Without spin–orbit coupling, which lowers free atoms of Tl, Pb, Bi and Po, the cohesive energy is too high.", "A label such as Tl1 counts that element's sites, in the structure's order.", "Our list of phases has no other structure of this formula, so none was compared.", "Without spin–orbit coupling, the gap in r²SCAN+rVV10 of a halide of Tl or Pb is typically about 10% too narrow.", "With spin–orbit coupling a gap in r²SCAN+rVV10 is usually too narrow, so it needn't be nearer the real one than the gap without."], "values": {"formation_energy_eV_per_atom": -0.774, "energy_above_hull_meV_per_atom": 52, "cohesive_energy_eV_per_atom": 2.84, "band_gap_eV": 1.66, "gap_is_direct": false, "least_direct_gap_eV": 1.93, "density_g_per_cm3": 7.15, "volume_Å3_per_atom": 33.42, "magnetic_order": "none", "formation_energy_with_spin_orbit_eV_per_atom": -0.696, "band_gap_with_spin_orbit_eV": 1.48, "least_direct_gap_with_spin_orbit_eV": 1.69, "dimensions_of_bonding": 3, "is_polar": false, "nearest_neighbours_Å": {"Tl–S": 2.85, "Tl–Cl": 3.03, "Tl–I": 3.3}, "neighbours": {"Tl1": "1 S at 2.85 Å, 2 I at 3.30 Å, 3 Tl (1 at 3.35 and 2 at 3.76 Å) and 2 Cl at 3.50 Å", "Tl2": "1 S at 3.02 Å, 2 Cl at 3.03 and 3.07 Å, 2 I at 3.53 and 3.54 Å and 1 Tl at 3.76 Å", "S": "6 Tl (2 at 2.85 and 4 at 3.02 Å)", "I": "6 Tl (2 at 3.30, 2 at 3.53 and 2 at 3.54 Å)", "Cl": "6 Tl (2 at 3.03, 2 at 3.07 and 2 at 3.50 Å)"}, "lowest_mixture_of_other_formulas": [{"formula": "Tl6SCl4", "space_group": "P4/mnc", "share_of_atoms": 0.5, "formation_energy_eV_per_atom": -1.001, "structure_is_from": "the Materials Project"}, {"formula": "Tl6SI4", "space_group": "P4/mnc", "share_of_atoms": 0.5, "formation_energy_eV_per_atom": -0.652, "structure_is_from": "the Materials Project"}], "energy_above_that_mixture_meV_per_atom": 52}, "structure": {"cell": {"a": 6.882, "b": 14.196, "c": 8.287, "beta": 114.74}, "sites": [["Tl", "4i", 0.2693, 0, 0.8167], ["Tl", "8j", 0.1926, 0.3585, 0.7516], ["S", "2a", 0, 0, 0], ["I", "4h", 0, 0.1513, 0.5], ["Cl", "4g", 0, 0.2839, 0]], "relaxed_in": "r²SCAN+rVV10", "before_relaxation": {"source": "a calculated one from the Alexandria database", "space_group": "C2/m", "cell": {"a": 7.41, "b": 14.541, "c": 8.483, "beta": 113.19}, "sites": [["Tl", "4i", 0.257, 0, 0.8155], ["Tl", "8j", 0.2323, 0.3502, 0.7661], ["S", "2a", 0, 0, 0], ["I", "4h", 0, 0.1501, 0.5], ["Cl", "4g", 0, 0.2939, 0]]}}, "notes_on_the_results": {"notes": ["DFT reaches this structure both by itself and after a learned potential has taken the relaxation's first steps. No distortion of lower symmetry was looked for, except any that an order of spins or orbitals brings, so the crystal may be unstable against one.", "Through its 1 S, 2 I and 2 Cl, each Tl shares edges with 8 Tl, and corners with 9 Tl (Tl–Cl/I/S–Tl 67 to 180°).", "The formation energy is relative to hcp Tl, orthorhombic S₈, solid I₂ and Cl₂ molecules.", "No moments survive from a start with parallel spins.", "The band gap is indirect, from the zone-boundary point k = (0, 1, 0) to the zone-boundary point k = (0.5, 0.5, −0.5). The least direct gap lies at the zone-boundary point k = (0, 1, 0). Here k is in the reciprocal axes of the conventional cell."], "on_the_method": {"known_error": "On compounds with a large volume per atom in our tests, it missed measured formation enthalpies by 0.06 eV per atom and volumes by 1.7% on average. Its competing phases and elements may have used any of our builds. Put on one zero, their energies agreed within 0.13 meV per atom in nine of ten, but about one magnetic run in fifty ended in another state."}}, "run_times": {"relaxation_and_ground_state": ["The learned potential PET-MAD, first guess at the structure, which DFT may not use (11 atoms): 14 s on 4 vCPUs (AMD EPYC).", "Our DFT code, r²SCAN+rVV10 single point, 3 runs (11 atoms): from 16 s (20 k-points) to 24 s (40 k-points, spin-polarised) on 4 vCPUs (Intel Xeon), summing to 60 s.", "Our DFT code, r²SCAN+rVV10 relaxation, 3 runs (11 atoms): from 12 s (108 k-points, 2 steps) to 23 s (20 k-points, 7 steps) on 16 vCPUs (Intel Xeon), summing to 56 s.", "Our DFT code, r²SCAN+rVV10 relaxation (11 atoms, 20 k-points, 4 steps): 17 s on 4 vCPUs (Intel Xeon).", "Our DFT code, r²SCAN+rVV10 single point with band energies (11 atoms, 40 k-points, bands at 78 k-points): 30 s on 16 vCPUs (Intel Xeon).", "Our DFT code, r²SCAN+rVV10 single point with band energies (11 atoms, 40 k-points, bands at 20 k-points): 28 s on 4 vCPUs (Intel Xeon).", "Our DFT code, r²SCAN+rVV10+SOC single point with band energies, 2 runs (11 atoms, 20 k-points): 18 s (bands at 9 k-points) and 27 s (with a search for the band edges over many further k-points) on 16 vCPUs (Intel Xeon).", "Together these used 43 vCPU-minutes."]}}